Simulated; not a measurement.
{"formula": "BP", "space_group": "F-43m", "property": "the phonon spectrum, its stability, and the vibrational entropy and zero-point energy", "method": {"name": "harmonic phonons, starting from the crystal as relaxed in r²SCAN", "program": "dft", "settings": {"functional": "PBEsol"}, "run_in": "PBEsol", "as_run": ["The crystal was first relaxed again in that method, from 11.67 to 11.55 Å³ per atom.", "The LO–TO splitting is from Born charges and ε∞ found by perturbation theory with PBEsol."], "by_quantity": ["standard entropy: PBEsol, harmonic, at 298 K, on the crystal relaxed again in that", "heat capacity: PBEsol, harmonic, at constant volume, at 298 K, on the crystal relaxed again in that", "highest phonon at Γ without LO–TO splitting: PBEsol, harmonic, on the crystal relaxed again in that"], "in_general": "Force constants come from frozen waves, after relaxing the crystal again if the functional is another, and the LO–TO splitting from Born charges. Anharmonicity is left out, so a structure that heat keeps stable can have imaginary modes. Soft modes depend strongly on the cell, and therefore on the functional. Nine in ten simple crystals' entropies lie within 6% of measured ones (76 tests; CRC Handbook; Robie and Hemingway, 1995). The DFT code gives the forces and Born charges. Our own scripts find the force constants and frequencies at the calculated wavevectors. phonopy interpolates between them, and the scripts sum over its modes."}, "notes": ["Harmonic phonons with PBEsol, by frozen waves at 29 distinct wavevectors, interpolated by phonopy from a superlattice that is at least 25 Å across. The crystal was first relaxed again in that method, from 11.67 to 11.55 Å³ per atom. The LO–TO splitting is from Born charges and ε∞ found by perturbation theory with PBEsol.", "Dispersion: every mode's frequency in cm⁻¹ along three lines from Γ, in the reciprocal axes of the conventional cell, up to the wave that doubles the primitive cell. A point with * is interpolated. At ζ = 0 the modes have the field of a long wave along that line."], "values": {"has_no_imaginary_phonon_by_PBEsol": true, "lowest_optical_phonon_at_Γ_(negative_if_imaginary)_by_PBEsol_in_cm⁻¹": 811, "highest_phonon_at_Γ_without_the_LO_shift_by_PBEsol_in_cm⁻¹": 811, "lowest_phonon_among_the_waves_that_double_the_cell_(negative_if_imaginary)_by_PBEsol_in_cm⁻¹": 219, "most_imaginary_phonon_(negative_or_0_if_there_is_none)_by_PBEsol_in_cm⁻¹": 0, "top_of_the_phonon_spectrum_by_PBEsol_in_cm⁻¹": 817, "mean_phonon_frequency_by_PBEsol_in_cm⁻¹": 545, "ratio_of_the_lowest_phonon_gap's_upper_edge_to_its_lower_(1_if_there_is_no_gap)_by_PBEsol": 1.27, "zero-point_energy_by_PBEsol_in_meV_per_atom": 101.3, "vibrational_entropy_at_298_K_by_PBEsol_in_J/(K·mol_of_atoms)": 10.0, "harmonic_heat_capacity_at_298_K_by_PBEsol_in_J/(K·mol_of_atoms)": 14.6}, "structure": {"cell": {"a": 4.537}, "sites": [["B", "4a", 0, 0, 0], ["P", "4c", 0.25, 0.25, 0.25]], "relaxed_in": "r²SCAN", "starting_structure": "a measured one from the Crystallography Open Database"}, "notes_on_the_results": {"notes": ["Structure in PBEsol: {\"group\": \"F-43m\", \"cell\": {\"a\": 4.52}, \"sites\": [[\"B\", \"4a\", 0, 0, 0], [\"P\", \"4c\", 0.25, 0.25, 0.25]]} Neighbours: B has 4 P at 1.96 Å. P has 4 B at 1.96 Å.", "Stability: no mode is imaginary at the wavevectors that were calculated, and the interpolation finds none between them, though it can miss a weak instability to a uniform strain.", "At Γ the optical modes are at 811 (×3) cm⁻¹. That is without the field of a longitudinal wave, with which the highest is 817 cm⁻¹. No mode elsewhere is higher.", "On the zone's boundary, where a wave doubles the cell, the lowest mode at each point is 219 cm⁻¹ at L and 307 cm⁻¹ at X. The softest has 77% of its kinetic energy on P and 23% on B, and moves the atoms mostly across the wavevector.", "Branches, with each element's share of their kinetic energy: 3 from 0 to 530 cm⁻¹ (84% P, 16% B); 3 from 673 to 817 cm⁻¹ (84% B, 16% P). The gap between them is 143 cm⁻¹ wide, and the frequency of its upper edge is 1.27 times that of its lower edge.", "The mean frequency is 545 cm⁻¹. By element it is 682 for B and 407 for P. At 298 K the root-mean-square displacement along one axis is 0.061 Å for B and 0.053 Å for P.", "The zero-point energy is 101.3 meV per atom, and the vibrational free energy, with it, is 90 meV per atom at 298 K, 38 at 600 K and −82 at 1000 K. At 298 K the entropy is 10.0 and the heat capacity at constant volume 14.6 J/(K·mol of atoms), which is 58% of 3R. These leave out anharmonicity and thermal expansion.", "Along (ζ, 0, 0), ζ = 0: 0 (×3), 811 (×2), 817; ζ = 1/4: 137 (×2), 194, 791 (×2), 816; ζ = 1/2: 237 (×2), 363, 755 (×2), 812; ζ = 3/4: 291 (×2), 484, 728 (×2), 800; ζ = 1: 306 (×2), 530, 719 (×2), 792.", "Along (ζ, ζ, 0), ζ = 0: as above; ζ = 1/4: 159, 196, 266, 781, 788, 805; ζ = 1/2: 258, 352, 413, 719, 748, 794; ζ = 3/4: 298, 402, 473, 686, 724, 793; ζ = 1: 306 (×2), 530, 719 (×2), 792.", "Along (ζ, ζ, ζ), ζ = 0: as above; ζ = 1/8: 105 (×2), 185, 801 (×2), 812; ζ = 1/4: 176 (×2), 347, 784 (×2), 798; ζ = 3/8: 210 (×2), 465, 775 (×2), 776; ζ = 1/2: 219 (×2), 511, 763, 772 (×2)."]}, "run_times": {"this_calculation": ["PBEsol single point, 18 runs: from 1 s (2 atoms, 7×7×7 k-mesh) to 13 s (8 atoms, 512 k-points) on 4 vCPUs (Intel Xeon), summing to 2.6 min.", "PBEsol single point, 69 runs (16 atoms, 256 k-points): 4 to 16 s each on 16 vCPUs (Intel Xeon), summing to 10 min.", "PBEsol relaxation (2 atoms, 7×7×7 k-mesh, 4 steps): 1 s on 4 vCPUs (Intel Xeon).", "PBEsol single point with band energies, 2 runs (2 atoms, 7×7×7 k-mesh): 1 s (bands at 97 k-points) and 1 s (bands at 13 k-points) on 4 vCPUs (Intel Xeon).", "PBEsol DFPT permittivity and Born charges with their ground state (2 atoms, 7×7×7 k-mesh, 8×8×8 k-mesh for the field's response in a reduced basis): 4 s on 4 vCPUs (Intel Xeon).", "phonopy, phonon spectrum and thermal properties from given force constants (2 atoms): 3 s on 4 vCPUs (AMD EPYC).", "phonopy, phonon dispersion from given force constants (2 atoms): 2 s on 4 vCPUs (AMD EPYC).", "Together these used 2.9 vCPU-hours."]}}